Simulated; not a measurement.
{"formula": "BiSbSe3", "space_group": "Pnma", "property": "effective masses", "method": {"name": "r²SCAN+rVV10 without spin–orbit coupling or phonons, as the bare bands' conductivity masses, averaged over each edge's carriers at 300 K", "program": "The DFT code and BoltzTraP2 26.3.1", "known_error": "Without spin–orbit coupling, masses in compounds of Tl, Pb, Bi, Po or At can be far off, and in our tests on two lead chalcogenides were about four times the measured ones or more."}, "notes": ["A carrier's mass is the harmonic mean over directions.", "The distance to the next band is the least at one k-point, among the states within 0.1 eV of the edge.", "Spin–orbit coupling on its heavy atoms can change the masses markedly.", "Coordinates of k are in the reciprocal axes of the conventional cell.", "The remaining notes are on the crystal's structure and ground state.", "The ground state's band edges weren't searched for again with spin–orbit coupling, so its gap with that may be too wide. The ground state's two gaps alone don't show whether spin–orbit coupling has inverted the bands.", "Without spin–orbit coupling, the gap in r²SCAN+rVV10 of a compound of Pb, Bi or Po can be far wider than the real one, as it is in PbTe and Bi₂Te₃.", "With spin–orbit coupling a gap in r²SCAN+rVV10 is usually too narrow, unless the bands are inverted, so it needn't be nearer the real one than the gap without."], "values": {"electron_mass_mₑ": 0.25, "electron_masses_by_direction_mₑ": {"along b": 0.13, "along a": 0.31, "along c": 0.89}, "electron_density_of_states_mass_mₑ": 0.46, "effective_density_of_conduction_states_at_300_K_per_cm3": 7.9e+18, "conduction_bottom_at": "near k = (0.36, 0, 0)", "distance_to_the_next_conduction_band_eV": 0.0, "hole_mass_mₑ": 0.85, "hole_masses_by_direction_mₑ": {"along a": 0.78, "along c": 0.81, "along b": 0.99}, "hole_density_of_states_mass_mₑ": 3.1, "effective_density_of_valence_states_at_300_K_per_cm3": 1.4e+20, "valence_top_at": "near k = (0.03, 0.06, 0.47)", "distance_to_the_next_valence_band_eV": 0.0}, "structure": {"cell": {"a": 10.868, "b": 4.076, "c": 13.413}, "sites": [["Bi", "4c", 0.163, 0.25, 0.0378], ["Sb", "4c", 0.0363, 0.25, 0.6367], ["Se", "4c", 0.1457, 0.25, 0.4605], ["Se", "4c", 0.3183, 0.25, 0.2102], ["Se", "4c", 0.4741, 0.25, 0.6293]], "relaxed_in": "r²SCAN+rVV10", "starting_structure": "a calculated one from the Alexandria database"}, "ground_state": {"method": "r²SCAN+rVV10", "program": "dft", "energy_above_hull_meV_per_atom": 13, "magnetic_order": "none"}, "notes_on_the_results": {"notes": ["Two bands meet at the valence top.", "The remaining notes are on the crystal's structure and ground state.", "Another structure of this formula, one from the Materials Project in space group Pnma too but with its atoms arranged differently, lies 8 meV per atom below the crystal."]}, "run_times": {"this_property": ["r²SCAN+rVV10 single point with band energies, 6 runs (20 atoms, 20 k-points): from 13 s (bands at 27 k-points) to 63 s (bands at 320 k-points) on 16 vCPUs (AMD EPYC), summing to 4.2 min.", "r²SCAN+rVV10 single point with band energies (20 atoms, 20 k-points, bands at 1 k-point): 18 s on 4 vCPUs (AMD EPYC).", "BoltzTraP2, band interpolation and Boltzmann transport (20 atoms, 10 bands, 619 irreducible k-points): 9 s on 4 vCPUs (Intel Xeon).", "Together these used 70 vCPU-minutes."]}}